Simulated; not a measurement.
{"formula": "Al8SbAs7", "space_group": "F-43m", "property": "point defect", "of": {"defect": "As on Al's site", "site": ["Al", "16e", 0.13, 0.13, 0.13]}, "method": {"name": "HSE06 supercell at one k-point, with the atoms relaxed from where r²SCAN left them after a search in PBEsol, and corrected for its size, with r²SCAN's changes of energy in a larger supercell of 128 atoms", "program": "VASP 6.6.1, with our DFT code for the band gap and the permittivities, and pydefect 0.10.1 for the correction", "known_error": "This sort of defect wasn't checked systematically, but donors' levels deeper than 0.1 eV were 0.3 eV from measured ones on average, and anion vacancies' 0.5 eV; those tests had no larger supercell and no relaxation in the hybrid."}, "notes": ["Only the nearest neighbours are listed, so longer bonds may be left out. An element's sites are numbered in the order in which the structure lists them.", "The remaining notes are on the crystal's structure and ground state.", "The gap in r²SCAN is typically 20 to 30% too narrow, by our tests.", "With spin–orbit coupling a gap in r²SCAN is usually too narrow, so it needn't be nearer the real one than the gap without."], "values": {"host_band_gap_eV": 1.69, "stable_charges": [2, 1, 0], "transition_levels": [{"charges": "+2/+1", "above_valence_band_eV": 0.55, "below_conduction_band_eV": 1.14}, {"charges": "+1/0", "above_valence_band_eV": 0.94, "below_conduction_band_eV": 0.76}], "capture_of_a_carrier": {"charge_before": 0, "captures": "hole", "zero_phonon_line_eV": 0.94, "relaxation_energy_eV": 0.16, "mean_phonon_energy_meV": 34, "huang_rhys_factor": 4.6, "classical_barrier_to_nonradiative_capture_eV": 0.98, "emission_peak_if_radiative_eV": 0.78, "emission_width_at_300_K_eV": 0.23}}, "structure": {"cell": {"a": 11.485}, "sites": [["Al", "16e", 0.13, 0.13, 0.13], ["Al", "16e", 0.6246, 0.6246, 0.6246], ["Sb", "4a", 0, 0, 0], ["As", "4b", 0.5, 0.5, 0.5], ["As", "24g", 0.5004, 0.25, 0.25]], "relaxed_in": "r²SCAN", "starting_structure": "an ordered model of a disordered alloy, made by putting other elements into a structure from the Materials Project or the Crystallography Open Database and relaxing it with the learned potential PET-OMat"}, "ground_state": {"method": "r²SCAN", "program": "our DFT code", "energy_above_hull_meV_per_atom": 20, "magnetic_order": "none"}, "notes_on_the_results": {"notes": ["Charges from +2 to −2 were calculated, in a supercell of 64 atoms whose images lie 11.5 Å apart. There, at one mean-value k-point, away from Γ, VASP relaxed 33 defect structures with PBEsol, and then, with r²SCAN, the best at each charge that the defect held. A relaxation stops, often at its first step in the second functional, once it is predicted to gain under 4 meV more in the first or 8 meV in the second, and that gain is counted. One that runs out of steps may have up to 50 meV left. The size correction (after Kumagai and Oba) uses a static permittivity of 10.5. Each of two sites of Al had its own search through the charges. The numbers here are for the site Al1, on which the defect costs least in r²SCAN, to within 0.05 eV, at a charge of 0.", "VASP then relaxed the perfect cell and five of the defect's structures in HSE06, on the same lattice. The perfect cell's atoms moved by up to 0.01 Å, which gained 0.01 eV, and the defect's structures were given the same moves beforehand. The valence-band top is the perfect cell's highest level, moved by r²SCAN's step from its k-point to the true top. The gap of 1.69 eV is HSE06's by our DFT code on r²SCAN's structure, plus the 0.04 eV by which relaxing widened it at the cell's k-point. These values leave out spin–orbit coupling, which narrows the ground state's gap by 0.12 eV.", "With r²SCAN, VASP also relaxed the states that are stable or nearly so in a larger supercell, of 128 atoms whose images lie 16.2 Å apart, and corrected them likewise. That changed their energies by +0.02 eV at +2, −0.03 eV at +1 and −0.08 eV at 0. HSE06 wasn't run in that cell, and its energies at those charges are given the same changes.", "As the Fermi level rises through the gap, the defect's charge goes from +2 to +1, then 0. (+2/+1) lies 0.55 eV above the valence-band top and 1.14 eV below the conduction-band bottom. (+1/0) lies 0.94 eV above the valence-band top and 0.76 eV below the conduction-band bottom. No negative state was found to be stable in the gap (though the crossing (0/−1) lies only 0.41 eV inside the conduction band).", "Counting from the valence-band top, the study from r²SCAN's energies, in HSE06's gap of 1.65 eV on r²SCAN's structure, has (+2/+1) at 0.44 eV; (+1/0) at 0.88 eV.", "At a charge of +2, it has 3 As at 2.48 Å and 1 Sb at 2.60 Å, where Al had 3 As at 2.46 Å and 1 Sb at 2.58 Å. At a charge of +1, with one unpaired electron and 72% of the atoms' spin on four As, it has 3 As at 2.53 to 2.56 Å and 1 Sb at 2.64 Å, where Al had 3 As at 2.46 Å and 1 Sb at 2.58 Å. At a charge of 0, it has 3 As at 2.55 to 2.63 Å and 1 Sb at 2.64 Å, where Al had 3 As at 2.46 Å and 1 Sb at 2.58 Å.", "At a charge of −2 it can rearrange, but the best such structure that was found misses being stable by 0.72 eV where it comes nearest: it has 3 As at 2.55 to 2.60 Å and 1 Sb at 3.06 Å, where Al had 3 As at 2.46 Å and 1 Sb at 2.58 Å, and lies 0.8 Å off the site.", "The defect's own relaxation in HSE06 gained 0.01 eV at +2, 0.00 eV at +1, 0.01 eV at 0, 0.01 eV at −1 and 0.01 eV at −2.", "At a charge of 0 the defect can capture a hole from the valence-band top, which frees 0.94 eV. The atoms then move, by 2.3 amu^½ Å in mass-weighted distance, and give 0.16 eV to phonons, so the emission peaks at 0.78 eV. Of that relaxation, 0.02 eV is the correction for the cell's size, mostly for the ions' polarisation beyond it. The motion and its forces are only those within the cell. By the forces that set off that motion, the phonons' mean energy is 34 meV, and so the Huang–Rhys factor is 4.6. That makes the band 0.17 eV wide at half its height in the cold, and 0.23 eV at 300 K. The two states' parabolas cross 0.98 eV up, which is the classical barrier to capture without light. Any error in HSE06's gap passes into these energies. Stiff modes rule the phonons' mean energy, so the Huang–Rhys factor is a lower bound. In our one test, HSE06 put the emission of C in GaN 0.6 eV too low.", "The levels on the other site are only for information, and are from r²SCAN's energies in the first supercell, counted from HSE06's valence-band top. On Al2 it costs 0.26 eV more in mid-gap, and has (+2/+1) at 0.22 eV; (+1/0) at 0.69 eV."]}, "run_times": {"this_property": ["Our DFT code, r²SCAN single point (16 atoms, 3×3×3 k-mesh): 7 s on 4 vCPUs (AMD EPYC).", "Our DFT code, HSE06 single point (16 atoms, 4×4×4 k-mesh): 30 s on 16 vCPUs (AMD EPYC).", "Our DFT code, r²SCAN single point with band energies (16 atoms, 4×4×4 k-mesh, bands at 4 k-points): 11 s on 4 vCPUs (AMD EPYC).", "Our DFT code, r²SCAN DFPT Γ-point phonons, permittivity and Born charges with their ground state (16 atoms, 4×4×4 k-mesh, 4×4×4 k-mesh for the density and further k-points of its own for the field's response): 36 s on 16 vCPUs (AMD EPYC).", "pydefect, finite-size charge corrections, 39 runs: 2 s each on 4 vCPUs, summing to 78 s.", "Its runs, timed or not, include those on the perfect crystal, and the semilocal search for the defect's structures."]}}